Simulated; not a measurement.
{"formula": "Y3ScAu2", "space_group": "Pmc2_1", "property": "electric field gradients and quadrupole couplings", "method": {"name": "r²SCAN", "program": "dft", "known_error": "These runs use's own PAW data, which differ from the ground state's."}, "notes": ["The gradients are for atoms at rest. Vzz is the tensor's principal value of largest size. A coupling is the size of eQVzz/h, for the isotope's tabulated quadrupole moment Q (Stone, IAEA, INDC(NDS)-0833, 2021). A site's number counts its element's sites in the structure's order.", "Spin–orbit coupling is left out, which can move the gradients at and beside Au. In our tests it moved some heavy elements' by next to nothing, and Bi's in Bi₂Se₃ by over half."], "caution": "Some of these results are doubtful; see the notes after them.", "structure": {"cell": {"a": 4.935, "b": 8.882, "c": 6.902}, "sites": [["Y", "2a", 0, 0.0726, 0], ["Y", "2a", 0, 0.3412, 0.3551], ["Y", "2b", 0.5, 0.1725, 0.6587], ["Sc", "2b", 0.5, 0.4243, 0.0187], ["Au", "2a", 0, 0.3448, 0.7737], ["Au", "2b", 0.5, 0.1582, 0.2423]], "relaxed_in": "r²SCAN", "starting_structure": "a calculated one from the Alexandria database"}, "values": {"sites": {"Y1": {"Vzz_1e21_V_per_m2": -2.21, "asymmetry": 0.31}, "Y2": {"Vzz_1e21_V_per_m2": 3.81, "asymmetry": 0.85}, "Y3": {"Vzz_1e21_V_per_m2": -3.27, "asymmetry": 0.87}, "Sc": {"Vzz_1e21_V_per_m2": -1.85, "asymmetry": 0.07, "isotope": "45Sc", "quadrupole_coupling_size_MHz": 9.85, "highest_NQR_line_MHz": 2.11}, "Au1": {"Vzz_1e21_V_per_m2": -18.1, "asymmetry": 0.73, "Vzz_axis": "along a", "isotope": "197Au", "quadrupole_coupling_size_MHz": 239, "highest_NQR_line_MHz": 130}, "Au2": {"Vzz_1e21_V_per_m2": 15.9, "asymmetry": 0.72, "Vzz_axis": "along c (towards a neighbouring Y)", "isotope": "197Au", "quadrupole_coupling_size_MHz": 211, "highest_NQR_line_MHz": 114}}}, "ground_state": {"method": "r²SCAN", "program": "dft", "energy_above_hull_meV_per_atom": 47, "magnetic_order": "none"}, "notes_on_the_results": {"notes": ["By Löwdin's projections in the DFT code, Au1's d orbitals hold 9.51 electrons, and dxy + dx²−y² − (dxz + dyz)/2 − dz² is 0.00, with z along the axis of Vzz; Au2's d orbitals hold 9.51 electrons, and dxy + dx²−y² − (dxz + dyz)/2 − dz² is −0.01, with z along the axis of Vzz. These counts move charge from anions to cations, so they compare only between sites with like neighbours, and to about 0.03 electron. A positive imbalance makes Vzz more positive, but uneven p orbitals, which aren't counted, often outweigh it.", "The gradient at Au1 and Au2 is less sure than the known error says. Those of linear gold(I) were 11 to 38% too small, and those of square-planar gold(III) up to 1.9 mm/s off, most of all where the measured one is near zero.", "At Y1, Y2, Y3 and Sc, a coarser mesh of k-points may change the gradient by up to a quarter, or by 0.04 × 10²¹ V/m² where it is small.", "Where the asymmetry is near 1, Vzz's sign and axis say little."]}, "run_times": {"this_property": ["r²SCAN single point with electric field gradients (12 atoms, 630 k-points): 5.0 min on 4 vCPUs (Intel Xeon).", "r²SCAN single point with electric field gradients on a coarser k-mesh as a check (12 atoms, 280 k-points): 2.2 min on 4 vCPUs (Intel Xeon).", "r²SCAN single point (12 atoms, 280 k-points): 76 s on 4 vCPUs (AMD EPYC).", "Together these used 34 vCPU-minutes."]}}